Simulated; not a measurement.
{"fragment": "NO", "formula": "NO", "covered_by": "CH2CHCH2*, 3 in the cell, or 2.9 a nm²", "face": "Ru(0001)", "about": "Part of a network of reactions for the thermal atomic layer deposition of Ru on itself. The slab was cut from the crystal at rev-vdW-DF2's lattice (a = 2.711, c = 4.276 Å), and is 6.4 Å thick, with its lowest 50% of atoms held. In rev-vdW-DF2's tests of this slab with Cl, CO and an adatom, a finer k-mesh than the energies' moved an energy of adsorption by up to 0.01 eV (0.5%), a wider cell (where the site was the same) by 0.01 eV (0.6%), and more held layers by 0.07 eV (3.3%), where the percentages are of those energies' mean size.", "method": "Plane-wave PAW DFT in our DFT code. rev-vdW-DF2 made the structures and vibrations, from starts that learned potentials proposed, and r²SCAN+rVV10, optB88-vdW and RPBE are single points on those structures. optB88-vdW is close kin to rev-vdW-DF2, so their agreement shows little. RPBE has no dispersion, so it binds large fragments too weakly, to the slab and to each other. A star marks what is adsorbed. Energies are electronic, with no zero-point energy unless they say so. PET-MAD ran with D3 dispersion. The slab is Ru64, with its lowest 32 atoms held, in a cell of 1.02 nm² by 22.5 Å, with a dipole correction. Its k-mesh is 2×2 shifted for structures and 3×3 shifted for energies, which are extrapolated from a Gaussian smearing of 0.2 eV. Each energy had a search for lower electronic states. rev-vdW-DF2's also tested for a magnet, and the other methods have spin only where it found one. In a bond or a structure the slab's atoms are marked (s) and the layer's (l), and z is from the slab's highest atom under the layer alone. Atoms count as bonded within 1.22 times the sum of their covalent radii plus 0.1 Å, and hollows of different stacking aren't told apart. Wavenumbers are with the slab held still, so by the reduced mass the stretch of a bond to one of its atoms is too low, by up to about half where that atom is much the lighter. The layer is held still too, so the stretch of a heavy atom's bond to one of its light atoms can be several times too low. The layer's copies are spectators, and whatever the equation names is added to them. Every structure has that same count, which stay whole on the slab but are arranged anew, and its energy is taken against the layer alone, as its own search arranged it, which needn't be the lowest way. What is added can squeeze the spectators into the rest of a small cell, which can cost more than on a wide face at this coverage. Only a metal atom that is added, bare or in a complex, may bond to spectators, and not if one of its ligands is their like. Any other bond to one counts as another species, and so as another step. Whether such a layer would form, or last at a process's temperature, isn't tested here.", "the_layer_alone_in_rev-vdW-DF2": {"copies_by_their_bonds": {"C to 1 Ru (×3)": 2, "C to 1 Ru; C to 2 Ru (×2)": 1}}, "known_errors": ["Against 9 binding energies of H, O and small molecules on Ru, Rh and Ir, derived from measurements, the mean absolute error was 0.33 eV (29% of the mean size) in rev-vdW-DF2, 0.49 (43%) in r²SCAN+rVV10, 0.33 (29%) in optB88-vdW and 0.29 (25%) in RPBE. In rev-vdW-DF2, all of them were too strong. RPBE's error is mostly that of NH₃ and two alkanes, which it binds too weakly or not at all. In rev-vdW-DF2, 7 differences between them of over 0.2 eV (0.61 on average) were 25% off, and 100% had the right sign. So rev-vdW-DF2 missed our pass mark (0.2 eV and 25%, with differences under 50% off and 85% right in sign). Trends between faces are barely tested. No measured case had a halogen, a precursor or a large ligand, or was on Mo or a compound.", "That check is of clean faces. Among spectators only two values were checked, water's binding among O on Ru and CO's barrier to burning among O on Rh (with 0.44 of a layer, against the measured 0.5), and the mean absolute error was 0.18 eV (20% of the mean size) in rev-vdW-DF2, 0.33 (37%) in r²SCAN+rVV10, 0.18 (21%) in optB88-vdW and 0.27 (30%) in RPBE. These are too few for a pass.", "A lower arrangement may exist. A fragment that is no step's reactant has seldom had such a start.", "Of 161 random states and tops on covered faces, a search twice as long from another seed found one lower by over 0.1 eV for 29 (18%), by 1.12 eV at most, and only a higher one for 25. It found one for 1 of the 2 that had none.", "In 14 random cases with no spin in the narrower cells, VASP's r²SCAN+rVV10 gave the saddles' heights over their two ends within 0.008 eV of this program's on average (1.0% of their mean size), and 0.04 eV at worst."], "search": "The learned potential PET-MAD relaxed 72 starts, and then 32 changes to the lowest. Some were set aside, as it bonded to a spectator (2 starts). Another learned potential relaxed the lowest again. DFT relaxed 4 of the proposed structures.", "reaction": "NO(g) → NO*", "its_energy_eV": {"covered": {"rev-vdW-DF2": -3.07, "r²SCAN+rVV10": -3.12, "optB88-vdW": -2.97, "RPBE": -2.15, "range": "0.97 eV, 34% of their mean size (0.15 eV without RPBE)", "signs": "agree"}, "clean": {"rev-vdW-DF2": -2.86, "r²SCAN+rVV10": -2.9, "optB88-vdW": -2.79, "RPBE": -2.18}}, "rise_from_the_clean_face_eV": {"rev-vdW-DF2": -0.2, "r²SCAN+rVV10": -0.22, "optB88-vdW": -0.17, "RPBE": 0.03, "range": "0.25 eV, 161% of their mean size (0.05 eV without RPBE)", "signs": "too near zero to tell"}, "in_rev-vdW-DF2": {"bonded": "N to 3 Ru", "bonded_on_the_clean_face": "N to 3 Ru", "bonds_to_the_slab_Å": {"N1–Ru(s)": [2.02, 2.03, 2.04]}, "own_bonds_Å": {"N1–O2": 1.25}, "bader_charge_e": -0.78, "bader_charges_e": {"N1": -0.29, "O2": -0.49}, "work_function_eV": {"the_layer_alone": 3.92, "with_it": 4.24}, "wavenumbers_cm-1": "138 162 337 415 418 1319", "to_the_nearest_spectators_Å": ["O2–H(l) 2.32", "O2–H(l) 3.13", "O2–H(l) 3.52"], "structure_Å": "N1 0.00 0.00 1.26; O2 0.01 0.03 2.50; Ru(s) -1.41 -0.78 0.01; Ru(s) 1.36 -0.81 -0.01; Ru(s) 0.01 1.59 0.01; H(l) -0.17 -2.28 2.59; H(l) 2.95 -1.04 2.49; H(l) -2.77 2.18 2.22"}, "run_times": ["a search for a fragment's layers with the learned potential PET-MAD (136 atoms): 3,846 s on 16 vCPUs (AMD EPYC).", "anneals by molecular dynamics, and relaxations with a learned potential, and not DFT (88 atoms): 125 s on one shared H100.", "relaxations with a learned potential, and not DFT, 2 runs (88 to 90 atoms): 1 to 2 s each on one shared H100.", "rev-vdW-DF2 relaxation of a slab in our DFT code, 8 runs (88 to 90 atoms): 64 to 198 s each on 16 vCPUs (AMD EPYC, Intel Xeon).", "rev-vdW-DF2 single point on a slab in our DFT code, with a search for lower electronic states, 4 runs (88 to 90 atoms): 33 to 490 s each on 16 vCPUs (AMD EPYC).", "a search for a fragment's poses with the learned potential PET-MAD (66 atoms): 95 s on 16 vCPUs (AMD EPYC).", "a search for a fragment's poses among spectators with the learned potential PET-MAD (90 atoms): 278 s on 16 vCPUs (AMD EPYC).", "r²SCAN+rVV10 single point on a slab in our DFT code, with a search for lower electronic states, 2 runs (88 to 90 atoms): 161 to 179 s each on 16 vCPUs (AMD EPYC, Intel Xeon).", "optB88-vdW single point on a slab in our DFT code, with a search for lower electronic states, 2 runs (88 to 90 atoms): 48 to 106 s each on 16 vCPUs (AMD EPYC, Intel Xeon).", "RPBE single point on a slab in our DFT code, with a search for lower electronic states, 2 runs (88 to 90 atoms): 42 to 78 s each on 16 vCPUs (AMD EPYC, Intel Xeon).", "rev-vdW-DF2 force constants of an adsorbate by finite differences in our DFT code (90 atoms): 309 s on 16 vCPUs (Intel Xeon)."]}